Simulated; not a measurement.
{"material": "KTaO₃/LaScO₃ on YLuO₃(001)", "family": "junctions of perovskite oxides", "design": {"substrate": "YLuO3", "face": "001", "first": "KTaO3", "second": "LaScO3"}, "junction": "KTaO₃/LaScO₃ on YLuO₃(001)", "structure": "perovskite", "substrate": "YLuO₃", "face": "(001)", "method": {"program": "dft", "version": "0.2.0 for most permittivities and relaxations of superlattices", "settings": "PAW at 520 eV. Each layer is relaxed in r²SCAN as a strained bulk crystal. Its band edges are those of a dielectric-dependent hybrid, which is PBE0 with its share of exact exchange set once to the inverse of the layer's electronic permittivity in r²SCAN. r²SCAN adds the shifts from a finer k-mesh and from spin–orbit coupling. The potentials at the atoms of an r²SCAN superlattice line up the two layers, whose middles are held while the interfaces relax, and the barriers are the mean of its two interfaces'."}, "check_against_measurements": {"summary": "The barrier for holes was compared with five measured junctions (Schafranek et al., 2011; Treske et al., 2015; Baniecki et al., 2017; Kim et al., 2019; Hoffmann et al., 2026), which are too few for a verdict. Two of the five are photoemission values that their authors think 0.3 and 0.4 eV too small, and two more junctions were left out since laboratories disagree. Its mean error was 0.58 eV in a value, more than the measured values' mean size of 0.34 eV, and 0.43 eV in a change between two junctions, which beats predicting no change (0.73 eV) only through one of the five. Two barriers calculated as 1.1 eV were measured as 0.16 and 0.30 eV, and one calculated as −0.54 eV as 0.15 eV. HSE06, which hadn't been chosen beforehand, did better on the same five, with 0.37 eV in a value and 0.16 eV in a change. The barrier for electrons did worse than predicting no change, with a mean error of 1.2 eV on six junctions, whose values were derived from valence offsets and gaps, or from tunnelling fits that their authors call underestimates (Kim et al., 2017 and 2019; Cho et al., 2021). Alloys and the gaps are unchecked.", "properties": {"barrier for holes": {"bar": "missed, with too few cases, an error in a change of 0.43 eV, against a bar of 0.35 and 0.73 for predicting no change, and an error in a value of 0.58 eV, against a bar of 0.17", "least_change_taken_as_resolved": "0.75 eV"}}, "failed": {"barrier for electrons": "an error in a change of 0.83 eV, against a bar of 0.13 and 0.27 for predicting no change"}}, "warnings": "An alloy is one small ordered cell, the interfaces are undoped, and the atoms don't vibrate. Whether a layer could be grown, or would relax its strain, separate or take another structure, is untested. Each bulk layer keeps a centre of inversion, so a ferroelectric is calculated unpolarised. The superlattice's free planes can polarise. In five junctions with a titanate, barring their moves in the plane changed the r²SCAN line-up by up to 0.05 eV. Relaxed in the DFT code's r²SCAN, eleven alloys' lattice constants lay from 0.1% below to 0.8% above the interpolated ones, so an alloy's strains can be out by that much. Two B cations in equal amounts are in rock-salt order, whose gap may be far from a random alloy's. The layers share an AO plane at one interface and a BO₂ plane at the other, and the barriers are the mean of the two. Those planes leave no charge even where the cations' valences differ, so any electron gas is left out.", "definitions": "The barrier for electrons is the second layer's conduction edge less the first's, and that for holes is the first's valence edge less the second's. Of the four methods, the last is the result, and the only one that the check against measurements speaks of. The substrate only sets the lattice in the plane. Strain is positive under tension, against a lattice that in an alloy is interpolated linearly between calculated ones.", "barriers_from_the_first_layer_into_the_second_eV": {"r²SCAN": {"electrons": 1.935, "holes": 0.006}, "HSE06": {"electrons": 2.321, "holes": 0.015}, "dielectric-dependent hybrid": {"electrons": 2.312, "holes": 0.102}, "that hybrid with spin–orbit coupling": {"electrons": 2.459, "holes": 0.085}}, "calculated_alignment": "between straddling and staggered, as one barrier is under 0.1 eV", "layers": [{"material": "KTaO₃", "is_an_ordered_model_of_an_alloy": false, "strains_along_the_cell_vectors_in_the_plane_percent": [1.97, 1.97], "principal_strains_in_the_plane_percent": [1.97, 1.97], "strain_along_the_growth_percent": -0.66, "mean_bonds_A": {"Ta–O": 2.017}, "mean_B_O_B_angles_degrees": {"in the plane": 180.0, "across the plane": 180.0}, "electronic_permittivity_r2scan": 4.97, "share_of_exact_exchange": 0.201, "orbitals_of_the_edges_r2scan": {"valence": {"O 2p": 1.0}, "conduction": {"Ta 5d": 1.0}}, "gap_eV": {"r²SCAN": 2.484, "HSE06": 3.427, "dielectric-dependent hybrid": 3.745, "that hybrid with spin–orbit coupling": 3.61}, "structure_before_relaxing_A": {"symbols": ["O", "O", "O", "O", "O", "O", "O", "O", "O", "O", "O", "O", "Ta", "Ta", "Ta", "Ta", "K", "K", "K", "K"], "cell": [[5.754, 0.0, 0.0], [0.0, 5.754, 0.0], [0.0, 0.0, 7.887275]], "positions": [[1.29465, 1.58235, -0.197192], [4.17165, 1.29465, 0.197192], [1.58235, 4.45935, -0.197192], [4.45935, 4.17165, 0.197192], [0.287685, 0.0, 1.971819], [2.589315, 2.877, 1.971819], [1.29465, 1.58235, 4.14083], [4.17165, 1.29465, 3.746446], [1.58235, 4.45935, 4.14083], [4.45935, 4.17165, 3.746446], [-0.287685, 0.0, 5.915457], [3.164685, 2.877, 5.915457], [0.0, 0.0, 0.0], [2.877, 2.877, 0.0], [0.0, 0.0, 3.943638], [2.877, 2.877, 3.943638], [2.877, 0.0, 1.971819], [0.0, 2.877, 1.971819], [2.877, 0.0, 5.915457], [0.0, 2.877, 5.915457]]}, "structure_after_relaxing_A": {"symbols": ["O", "O", "O", "O", "O", "O", "O", "O", "O", "O", "O", "O", "Ta", "Ta", "Ta", "Ta", "K", "K", "K", "K"], "cell": [[5.754, 0.0, 0.0], [0.0, 5.754, 0.0], [0.0, 0.0, 7.927301]], "positions": [[1.43848, 1.438522, 7.926531], [4.31548, 1.438478, 0.00077], [1.43852, 4.315522, 7.926531], [4.31552, 4.315478, 0.00077], [0.000493, 0.000542, 1.981825], [2.876507, 2.877542, 1.981825], [1.43848, 1.438522, 3.964421], [4.31548, 1.438478, 3.962881], [1.43852, 4.315522, 3.964421], [4.31552, 4.315478, 3.962881], [5.753507, -0.000542, 5.945476], [2.877493, 2.876458, 5.945476], [-0.0, -0.0, 0.0], [2.877, 2.877, 0.0], [-0.0, -0.0, 3.963651], [2.877, 2.877, 3.963651], [2.877311, 0.001067, 1.981825], [-0.000311, 2.878067, 1.981825], [2.876689, -0.001067, 5.945476], [0.000311, 2.875933, 5.945476]]}}, {"material": "LaScO₃", "is_an_ordered_model_of_an_alloy": false, "strains_along_the_cell_vectors_in_the_plane_percent": [0.37, 0.37], "principal_strains_in_the_plane_percent": [0.37, 0.37], "strain_along_the_growth_percent": -0.41, "mean_bonds_A": {"Sc–O": 2.108}, "mean_B_O_B_angles_degrees": {"in the plane": 149.4, "across the plane": 147.0}, "electronic_permittivity_r2scan": 4.64, "share_of_exact_exchange": 0.216, "orbitals_of_the_edges_r2scan": {"valence": {"O 2p": 0.96, "La 5p": 0.011, "La 5d": 0.019, "La 4f": 0.006}, "conduction": {"O 2p": 0.021, "Sc 3d": 0.629, "La 5d": 0.097, "La 4f": 0.251}}, "gap_eV": {"r²SCAN": 4.425, "HSE06": 5.763, "dielectric-dependent hybrid": 6.159, "that hybrid with spin–orbit coupling": 6.153}, "structure_before_relaxing_A": {"symbols": ["O", "O", "O", "O", "O", "O", "O", "O", "O", "O", "O", "O", "Sc", "Sc", "Sc", "Sc", "La", "La", "La", "La"], "cell": [[5.754, 0.0, 0.0], [0.0, 5.754, 0.0], [0.0, 0.0, 8.089234]], "positions": [[1.29465, 1.58235, -0.202248], [4.17165, 1.29465, 0.202248], [1.58235, 4.45935, -0.202248], [4.45935, 4.17165, 0.202248], [0.287676, 0.0, 2.022309], [2.589324, 2.877, 2.022309], [1.29465, 1.58235, 4.246865], [4.17165, 1.29465, 3.842369], [1.58235, 4.45935, 4.246865], [4.45935, 4.17165, 3.842369], [-0.287676, 0.0, 6.066926], [3.164676, 2.877, 6.066926], [0.0, 0.0, 0.0], [2.877, 2.877, 0.0], [0.0, 0.0, 4.044617], [2.877, 2.877, 4.044617], [2.877, 0.0, 2.022309], [0.0, 2.877, 2.022309], [2.877, 0.0, 6.066926], [0.0, 2.877, 6.066926]]}, "structure_after_relaxing_A": {"symbols": ["O", "O", "O", "O", "O", "O", "O", "O", "O", "O", "O", "O", "Sc", "Sc", "Sc", "Sc", "La", "La", "La", "La"], "cell": [[5.754, 0.0, 0.0], [0.0, 5.754, 0.0], [0.0, 0.0, 8.074137]], "positions": [[1.186547, 1.69791, 7.65174], [4.063547, 1.17909, 0.422397], [1.690453, 4.57491, 7.65174], [4.567453, 4.05609, 0.422397], [0.569633, 0.180133, 2.018534], [2.307367, 3.057133, 2.018534], [1.186547, 1.69791, 4.459465], [4.063547, 1.17909, 3.614671], [1.690453, 4.57491, 4.459465], [4.567453, 4.05609, 3.614671], [5.184367, -0.180133, 6.055602], [3.446633, 2.696867, 6.055602], [0.0, 0.0, -0.0], [2.877, 2.877, -0.0], [0.0, 0.0, 4.037068], [2.877, 2.877, 4.037068], [2.930652, -0.232871, 2.018534], [-0.053652, 2.644129, 2.018534], [2.823348, 0.232871, 6.055602], [0.053652, 3.109871, 6.055602]]}}], "superlattice": {"thicknesses_A": {"KTaO₃": 21.8, "LaScO₃": 26.2}, "atoms_held": [1, 3, 6, 8, 11, 14, 17, 20, 23, 26, 29, 31, 34, 36, 39, 42, 45, 48, 51, 53, 56, 59, 63, 66, 70, 73, 76, 79, 82, 85, 89, 92, 95, 98, 102, 105, 108, 111, 115, 118], "structure_before_relaxing_A": {"symbols": ["O", "O", "O", "O", "O", "O", "O", "O", "O", "O", "O", "O", "O", "O", "O", "O", "O", "O", "O", "O", "O", "O", "O", "O", "O", "O", "O", "O", "O", "O", "O", "O", "O", "Ta", "Ta", "Ta", "Ta", "Ta", "Ta", "Ta", "Ta", "Ta", "Ta", "Ta", "K", "K", "K", "K", "K", "K", "K", "K", "K", "K", "K", "O", "O", "O", "O", "O", "O", "O", "O", "O", "O", "O", "O", "O", "O", "O", "O", "O", "O", "O", "O", "O", "O", "O", "O", "O", "O", "O", "O", "O", "O", "O", "O", "O", "O", "O", "O", "O", "O", "O", "Sc", "Sc", "Sc", "Sc", "Sc", "Sc", "Sc", "Sc", "Sc", "Sc", "Sc", "Sc", "Sc", "La", "La", "La", "La", "La", "La", "La", "La", "La", "La", "La", "La", "La"], "cell": [[5.754, 0.0, 0.0], [0.0, 5.754, 0.0], [0.0, 0.0, 48.041023]], "positions": [[1.43848, 1.438522, 48.040253], [1.43848, 1.438522, 7.926531], [1.43848, 1.438522, 15.853832], [4.31548, 1.438478, 7.928071], [4.31548, 1.438478, 15.855372], [1.43852, 4.315522, 48.040253], [1.43852, 4.315522, 7.926531], [1.43852, 4.315522, 15.853832], [4.31552, 4.315478, 7.928071], [4.31552, 4.315478, 15.855372], [0.000493, 0.000542, 1.981825], [0.000493, 0.000542, 9.909126], [0.000493, 0.000542, 17.836427], [2.876507, 2.877542, 1.981825], [2.876507, 2.877542, 9.909126], [2.876507, 2.877542, 17.836427], [1.43848, 1.438522, 3.964421], [1.43848, 1.438522, 11.891722], [1.43848, 1.438522, 19.819023], [4.31548, 1.438478, 3.962881], [4.31548, 1.438478, 11.890182], [4.31548, 1.438478, 19.817483], [1.43852, 4.315522, 3.964421], [1.43852, 4.315522, 11.891722], [1.43852, 4.315522, 19.819023], [4.31552, 4.315478, 3.962881], [4.31552, 4.315478, 11.890182], [4.31552, 4.315478, 19.817483], [5.753507, 5.753458, 5.945476], [5.753507, 5.753458, 13.872777], [2.877493, 2.876458, 5.945476], [2.877493, 2.876458, 13.872777], [2.877493, 2.876458, 21.800078], [-0.0, -0.0, -0.0], [-0.0, -0.0, 7.927301], [-0.0, -0.0, 15.854602], [2.877, 2.877, 7.927301], [2.877, 2.877, 15.854602], [-0.0, -0.0, 3.963651], [-0.0, -0.0, 11.890952], [-0.0, -0.0, 19.818253], [2.877, 2.877, 3.963651], [2.877, 2.877, 11.890952], [2.877, 2.877, 19.818253], [2.877311, 0.001067, 1.981825], [2.877311, 0.001067, 9.909126], [2.877311, 0.001067, 17.836427], [5.753689, 2.878067, 1.981825], [5.753689, 2.878067, 9.909126], [5.753689, 2.878067, 17.836427], [2.876689, 5.752933, 5.945476], [2.876689, 5.752933, 13.872777], [0.000311, 2.875933, 5.945476], [0.000311, 2.875933, 13.872777], [0.000311, 2.875933, 21.800078], [1.186547, 1.69791, 23.396215], [1.186547, 1.69791, 31.470352], [1.186547, 1.69791, 39.544489], [4.063547, 1.17909, 24.241009], [4.063547, 1.17909, 32.315146], [4.063547, 1.17909, 40.389283], [4.063547, 1.17909, 0.422397], [1.690453, 4.57491, 23.396215], [1.690453, 4.57491, 31.470352], [1.690453, 4.57491, 39.544489], [4.567453, 4.05609, 24.241009], [4.567453, 4.05609, 32.315146], [4.567453, 4.05609, 40.389283], [4.567453, 4.05609, 0.422397], [0.569633, 0.180133, 25.837146], [0.569633, 0.180133, 33.911283], [0.569633, 0.180133, 41.98542], [2.307367, 3.057133, 25.837146], [2.307367, 3.057133, 33.911283], [2.307367, 3.057133, 41.98542], [1.186547, 1.69791, 28.278077], [1.186547, 1.69791, 36.352214], [1.186547, 1.69791, 44.426351], [4.063547, 1.17909, 27.433283], [4.063547, 1.17909, 35.50742], [4.063547, 1.17909, 43.581557], [1.690453, 4.57491, 28.278077], [1.690453, 4.57491, 36.352214], [1.690453, 4.57491, 44.426351], [4.567453, 4.05609, 27.433283], [4.567453, 4.05609, 35.50742], [4.567453, 4.05609, 43.581557], [5.184367, 5.573867, 21.800077], [5.184367, 5.573867, 29.874214], [5.184367, 5.573867, 37.948351], [5.184367, 5.573867, 46.022488], [3.446633, 2.696867, 29.874214], [3.446633, 2.696867, 37.948351], [3.446633, 2.696867, 46.022488], [-0.0, -0.0, 23.818612], [-0.0, -0.0, 31.892749], [-0.0, -0.0, 39.966886], [2.877, 2.877, 23.818612], [2.877, 2.877, 31.892749], [2.877, 2.877, 39.966886], [2.877, 2.877, 0.0], [-0.0, -0.0, 27.85568], [-0.0, -0.0, 35.929817], [-0.0, -0.0, 44.003954], [2.877, 2.877, 27.85568], [2.877, 2.877, 35.929817], [2.877, 2.877, 44.003954], [2.930652, 5.521129, 25.837146], [2.930652, 5.521129, 33.911283], [2.930652, 5.521129, 41.98542], [5.700348, 2.644129, 25.837146], [5.700348, 2.644129, 33.911283], [5.700348, 2.644129, 41.98542], [2.823348, 0.232871, 21.800077], [2.823348, 0.232871, 29.874214], [2.823348, 0.232871, 37.948351], [2.823348, 0.232871, 46.022488], [0.053652, 3.109871, 29.874214], [0.053652, 3.109871, 37.948351], [0.053652, 3.109871, 46.022488]]}, "structure_after_relaxing_A": {"symbols": ["O", "O", "O", "O", "O", "O", "O", "O", "O", "O", "O", "O", "O", "O", "O", "O", "O", "O", "O", "O", "O", "O", "O", "O", "O", "O", "O", "O", "O", "O", "O", "O", "O", "Ta", "Ta", "Ta", "Ta", "Ta", "Ta", "Ta", "Ta", "Ta", "Ta", "Ta", "K", "K", "K", "K", "K", "K", "K", "K", "K", "K", "K", "O", "O", "O", "O", "O", "O", "O", "O", "O", "O", "O", "O", "O", "O", "O", "O", "O", "O", "O", "O", "O", "O", "O", "O", "O", "O", "O", "O", "O", "O", "O", "O", "O", "O", "O", "O", "O", "O", "O", "Sc", "Sc", "Sc", "Sc", "Sc", "Sc", "Sc", "Sc", "Sc", "Sc", "Sc", "Sc", "Sc", "La", "La", "La", "La", "La", "La", "La", "La", "La", "La", "La", "La", "La"], "cell": [[5.754, 0.0, 0.0], [0.0, 5.754, 0.0], [0.0, 0.0, 48.041023]], "positions": [[1.330858, 1.449588, 47.61555], [1.43848, 1.438522, 7.926531], [1.415918, 1.417686, 15.836247], [4.31548, 1.438478, 7.928071], [4.330632, 1.415474, 15.873126], [1.440517, 4.435965, 47.609804], [1.43852, 4.315522, 7.926531], [1.449028, 4.292713, 15.835312], [4.31552, 4.315478, 7.928071], [4.289807, 4.291182, 15.87412], [0.125503, 0.002218, 1.940582], [0.000493, 0.000542, 9.909126], [0.055859, -0.037716, 17.830753], [2.748804, 2.883075, 2.046189], [2.876507, 2.877542, 9.909126], [2.797625, 2.839841, 17.831155], [1.417643, 1.414038, 4.005595], [1.43848, 1.438522, 11.891722], [1.449859, 1.382609, 19.961906], [4.31097, 1.449886, 3.92991], [4.31548, 1.438478, 11.890182], [4.313218, 1.420391, 19.708256], [1.416738, 4.342769, 4.007857], [1.43852, 4.315522, 11.891722], [1.490941, 4.349793, 19.957817], [4.310818, 4.309643, 3.931475], [4.31552, 4.315478, 11.890182], [4.284567, 4.329881, 19.725051], [5.724852, 5.755731, 5.948297], [5.753507, 5.753458, 13.872777], [2.873745, 2.877739, 5.95969], [2.877493, 2.876458, 13.872777], [3.100025, 2.750412, 21.702344], [-0.051646, 0.02778, 0.009777], [0.0, 0.0, 7.927301], [-0.000357, 0.128775, 15.852214], [2.877, 2.877, 7.927301], [2.865506, 3.005778, 15.849397], [0.136957, 0.001495, 3.993396], [0.0, 0.0, 11.890952], [-0.034047, 0.132243, 19.823895], [3.006821, 2.879335, 3.937782], [2.877, 2.877, 11.890952], [2.896776, 3.031192, 19.815457], [2.922251, 0.003788, 2.005306], [2.877311, 0.001067, 9.909126], [2.859641, 0.076784, 17.801576], [5.784383, 2.881065, 2.00049], [5.753689, 2.878067, 9.909126], [5.75471, 2.948819, 17.815264], [2.917265, 5.755003, 5.958856], [2.876689, 5.752933, 13.872777], [0.03233, 2.877631, 5.960063], [0.000311, 2.875933, 13.872777], [0.023546, 2.975414, 21.870573], [1.37784, 1.550603, 23.559726], [1.186547, 1.69791, 31.470352], [1.187241, 1.697536, 39.546736], [4.138005, 1.187697, 24.099536], [4.063547, 1.17909, 32.315146], [4.066144, 1.185276, 40.396272], [4.322251, 1.361695, 0.008695], [1.834323, 4.637424, 23.504487], [1.690453, 4.57491, 31.470352], [1.68747, 4.575316, 39.544718], [4.565752, 4.097139, 24.279265], [4.567453, 4.05609, 32.315146], [4.562457, 4.062481, 40.3999], [4.418404, 4.306582, -0.002696], [0.559047, 0.146914, 25.858693], [0.569633, 0.180133, 33.911283], [0.560049, 0.180485, 41.975801], [2.331656, 3.06415, 25.849781], [2.307367, 3.057133, 33.911283], [2.310567, 3.060442, 41.974555], [1.205155, 1.694771, 28.2774], [1.186547, 1.69791, 36.352214], [1.124702, 1.746495, 44.372873], [4.085407, 1.191286, 27.408995], [4.063547, 1.17909, 35.50742], [4.024942, 1.136143, 43.626577], [1.701643, 4.572625, 28.290345], [1.690453, 4.57491, 36.352214], [1.750423, 4.634028, 44.369246], [4.590903, 4.046762, 27.445687], [4.567453, 4.05609, 35.50742], [4.608804, 4.012872, 43.648609], [5.428531, 5.715228, 21.722773], [5.185556, 5.576942, 29.878325], [5.184367, 5.573867, 37.948351], [5.31569, 5.666841, 46.003464], [3.455504, 2.692528, 29.878758], [3.446633, 2.696867, 37.948351], [3.327924, 2.728893, 45.984807], [0.086972, -0.042295, 23.85038], [0.0, 0.0, 31.892749], [-0.004233, 0.001123, 39.958285], [2.87534, 2.887331, 23.857724], [2.877, 2.877, 31.892749], [2.877858, 2.878233, 39.960322], [2.886325, 2.922494, 0.000907], [0.009028, -0.001859, 27.859392], [0.0, 0.0, 35.929817], [0.024888, -0.013149, 43.978766], [2.897072, 2.886395, 27.860863], [2.877, 2.877, 35.929817], [2.844905, 2.868303, 43.990867], [2.951526, 5.545947, 25.803207], [2.930652, 5.521129, 33.911283], [2.92415, 5.516335, 41.98415], [5.724117, 2.646114, 25.823315], [5.700348, 2.644129, 33.911283], [5.700669, 2.63792, 41.988116], [2.874789, 0.251, 21.97742], [2.824938, 0.234497, 29.873272], [2.823348, 0.232871, 37.948351], [2.864417, 0.177829, 46.018449], [0.062238, 3.110503, 29.863671], [0.053652, 3.109871, 37.948351], [-0.039858, 3.016677, 46.030695]]}}, "run_times": ["r²SCAN relaxation of a strained layer in the DFT code, 4 runs (20 atoms): 26 to 75 s each on 16 vCPUs (AMD EPYC, Intel Xeon).", "r²SCAN bands and permittivity of a strained layer in the DFT code, 2 runs (20 atoms): 97 to 98 s each on 16 vCPUs (AMD EPYC, Intel Xeon).", "r²SCAN, HSE06, dielectric-dependent hybrid and spin–orbit levels of a strained layer in the DFT code, 2 runs (20 atoms): 97 to 313 s each on 16 vCPUs (AMD EPYC, Intel Xeon).", "r²SCAN relaxation of the superlattice (120 atoms): 340 s on 16 vCPUs (AMD EPYC)."]}